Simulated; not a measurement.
{"formula": "Pt2CuSn", "space_group": "P4/mmm", "property": "relaxed structure and formation energy", "method": {"name": "r²SCAN", "program": "our DFT code", "known_error": "On alloys and other crystals with few anions or none in our tests, it missed measured formation enthalpies by 0.05 eV per atom and volumes by 1.5% on average. Its competing phases and elements may have used any of our builds. Put on one zero, their energies agreed within 0.13 meV per atom in nine of ten, but about one magnetic run in fifty ended in another state."}, "notes": ["A learned potential took the relaxation's first steps, and DFT finished it. No distortion of lower symmetry was looked for, except any that an order of spins or orbitals brings, so the crystal may be unstable against one.", "The values with spin–orbit coupling rest on a further run, with no atom moved. All the others leave it out. In our tests on six compounds, our DFT code and VASP differed by 0.01 eV per atom on average in the coupling's effect on the formation energy.", "The hull is built from a list of measured and predicted phases of these elements, in the same method. Most of those were relaxed by a learned potential and then loosely by DFT, which in a few left the potential's cell as it was.", "In our tests the cohesive energies of 22 transition metals missed by 0.4 eV per atom on average, and a compound carries its elements' errors in proportion.", "The states at the Fermi level are averaged over about 0.1 eV.", "The formation energy is relative to fcc Pt, fcc Cu and grey Sn.", "r²SCAN puts grey tin, the reference for Sn, about 0.1 eV per atom too far below white tin, the metal (against the real difference in Mehl et al., arXiv:2010.07168). So a metal's formation energy can be about 0.1 eV too high for each Sn atom, as our fit to measured intermetallics also finds, with a wide scatter. That changes its energy above the hull only where elemental Sn is a competing phase."], "values": {"formation_energy_eV_per_atom": -0.342, "energy_above_hull_meV_per_atom": 60, "cohesive_energy_eV_per_atom": 4.97, "band_gap_eV": 0.0, "states_at_fermi_level_per_eV_per_atom": 0.29, "unenhanced_sommerfeld_coefficient_mJ_per_K2_per_mol_of_atoms": 0.68, "density_g_per_cm3": 15.28, "volume_Å3_per_atom": 15.55, "magnetic_order": "none", "formation_energy_with_spin_orbit_eV_per_atom": -0.309, "band_gap_with_spin_orbit_eV": 0.0, "states_at_fermi_level_with_spin_orbit_per_eV_per_atom": 0.3, "dimensions_of_bonding": 3, "is_polar": false, "nearest_neighbours_Å": {"Pt–Cu": 2.79, "Pt–Sn": 2.79}, "neighbours": {"Pt": "4 Cu at 2.79 Å, 4 Sn at 2.79 Å and 4 Pt at 2.84 Å [cuboctahedron]", "Cu": "8 Pt at 2.79 Å and 4 Sn at 2.84 Å [cuboctahedron]", "Sn": "8 Pt at 2.79 Å and 4 Cu at 2.84 Å [cuboctahedron]"}, "shortest_distances_of_other_pairs_Å": {"Cu–Cu": 3.87, "Sn–Sn": 3.87}, "lowest_mixture_of_other_formulas": [{"formula": "Pt4Cu3Sn", "space_group": "I4/mmm", "share_of_atoms": 0.667, "formation_energy_eV_per_atom": -0.301, "structure_is_from": "Alexandria"}, {"formula": "PtSn", "space_group": "P6_3/mmc", "share_of_atoms": 0.333, "formation_energy_eV_per_atom": -0.607, "structure_is_from": "the Materials Project"}], "energy_above_that_mixture_meV_per_atom": 60}, "structure": {"cell": {"a": 4.01, "c": 3.867}, "sites": [["Pt", "2e", 0, 0.5, 0.5], ["Cu", "1a", 0, 0, 0], ["Sn", "1c", 0.5, 0.5, 0]], "relaxed_in": "r²SCAN", "before_relaxation": {"source": "a calculated one from the Alexandria database", "space_group": "P4/mmm", "cell": {"a": 4.051, "c": 3.907}, "sites": [["Pt", "2e", 0, 0.5, 0.5], ["Cu", "1a", 0, 0, 0], ["Sn", "1c", 0.5, 0.5, 0]]}}, "notes_on_the_results": {"notes": ["Another structure of this formula, one from Alexandria in space group I4/mmm, lies 17 meV per atom below the crystal. That structure has a formation energy of −0.360 eV per atom and 15.5 Å³ per atom, and is listed with 4 atoms in its primitive cell. On its own mesh of k-points, that structure's gap is zero in r²SCAN.", "No lower state came from starting with parallel spins."]}, "run_times": {"relaxation_and_ground_state": ["The learned potential PET-MAD, first guess at the structure, which DFT may not use (4 atoms): 7 s on 4 vCPUs (AMD EPYC).", "Our DFT code, r²SCAN single point, 4 runs (4 atoms): from 3 s (490 k-points, light settings) to 7 s (490 k-points, spin-polarised, light settings) on 4 vCPUs (Intel Xeon), summing to 20 s.", "Our DFT code, r²SCAN relaxation (4 atoms, 588 k-points, 5 steps): 6 s on 4 vCPUs (AMD EPYC).", "Our DFT code, r²SCAN relaxation (4 atoms, 3,380 k-points, 5 steps): 13 s on 16 vCPUs (Intel Xeon).", "Our DFT code, r²SCAN single point with band energies (4 atoms, 686 k-points, bands at 307 k-points): 13 s on 4 vCPUs (Intel Xeon).", "Our DFT code, r²SCAN single point with density of states (4 atoms, 2,304 k-points): 11 s on 4 vCPUs (AMD EPYC).", "Our DFT code, r²SCAN+SOC single point with density of states (4 atoms, 2,304 k-points): 20 s on 16 vCPUs (Intel Xeon).", "Together these used 13 vCPU-minutes."]}}